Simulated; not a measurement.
{"material": "amorphous SiO₂/largely crystalline HfO₂ with an oxide layer of Dy, at 10.9×10¹⁴ cations/cm²", "family": "thinner and thicker dipole layers between amorphous silica and largely crystalline hafnia", "design": {"dopant": "Dy", "codopant": null, "share": 50, "cations": 12}, "added_cations_1e14_per_cm2": {"Dy": 10.88}, "method": "Learned potentials made this structure. NEP89 quenched the two films, and PET-MAD relaxed them, and then, with every mass set to 25 u, melted the middle of the stack at 5000 K, held it at 3200 K for 4.5 ps, cooled it to 1400 K in 9 ps and then to 100 K, and relaxed it. r²SCAN in our DFT code at 500 eV (PAW, Γ point, dipole correction) then relaxed it for up to 12 steps, towards 0.12 eV/Å. Atoms tagged 0 stayed where the potentials put them, and those tagged 2 moved as one body. The undoped stacks' and crystalline oxides' values were calculated beforehand in our DFT code, with the same PAW files. A threshold shift is the vacuum step of a blank, which is the same stack with a layer of HfO₂, less this stack's. The learned potential is poor for open 4f shells, so it melted Y in place of Dy, and only the DFT relaxation tells the two apart. There Dy is trivalent, with its 4f electrons held in the core, so their levels are left out of the gap. The blank's layer has as many cations as this one. What HSE06 adds to the blank is taken from a blank with eight. No cell was tested for whether bonds still join the silica to the hafnia.", "check_against_measurements": "At this dose the method failed its check. With La, Al and Y, mean shifts from the blank were 0.37 V off, where predicting no shift gives 0.29, though the three came out in the measured order. From the stack with no layer, which wasn't the check's zero, they were 0.20 V off. The measured values were interpolated or scaled from other doses, and the other elements and quantities are unchecked at this one. Measured with Dy alone, in other stacks: about −0.25 V from a 1 nm cap, of which an unknown share reached the interface (Van Elshocht et al., Journal of Vacuum Science and Technology B 27, 209, 2009).", "limits": "There is no silicon channel, gate metal or fixed charge, and the layer was put at the interface by hand. The potentials have no explicit long-range electrostatics. PET-MAD's energies favour large dipoles more than r²SCAN's do, so it probably exaggerates differences between layers. The slab's free faces can set its gap. The melt's height is fixed by an assumed volume for each oxide, which the added thickness mostly repeats.", "note": "This is one small glass. Its step scatters from glass to glass by 0.6 to 1.2 V, depending on the layer, so only the mean of many is a prediction. A state's shares are as our DFT code divides it among the atoms, and another division would give other shares.", "caution": "Some of these results are doubtful; see the notes after them.", "zero_of_the_shifts": "The blank only adds HfO₂ to HfO₂, which should shift nothing, yet its vacuum step lies 0.41 ± 0.05 V from that of the stack with no layer, for an unknown cause. So the zero of these shifts is unsure by about that much, and those from the blank were mostly more negative than the measured ones.", "threshold_shift_of_all_cells_V": {"mean": -0.648, "standard_error": 0.07, "cells": 127, "mean_from_the_stack_with_no_layer": -0.243}, "r2SCAN": {"vacuum_step_hafnia_less_silica_eV": -0.57, "slab_gap_eV": 3.919, "highest_filled_state_shares": {"Si": 0.0, "O": 0.95, "Hf": 0.04, "Dy": 0.01}, "lowest_empty_state_shares": {"Si": 0.11, "O": 0.66, "Hf": 0.03, "Dy": 0.2}, "threshold_shift_V": -1.053, "largest_force_left_eV_per_angstrom": 0.118, "dopants": {"Dy": {"effective_coordination_number": 5.43, "oxygen_bond_angstrom": 2.283, "share_of_its_oxygens_on_Si": 0.56, "share_of_its_oxygens_on_Hf": 0.49}}, "Si_O_Si_bridges": 37, "oxygens_on_one_Si": 22, "O_O_bonds": 0}, "structure_from_the_learned_potentials": {"cell_angstrom": [10.5, 10.5, 31.0], "elements": "Si Si O O O O Si Si O Si Si Si O O Si O O O O O Si Si Si O Si Si O O Si Si O Si O O O O O Si Si O O O O O O O O O O O Si O Si O O O Si O O O Si O O O O O O O O Si Si O O O O O Hf Hf Hf O O O Hf O O O O O Hf O Hf O Hf O O O O Hf O O Hf O Hf Hf Hf O O Hf Hf O Hf O O O O O Hf O O O O O Hf Hf Hf O Hf O Hf O O O O O O Hf O O O O O Hf O Hf O Dy O O Dy O O O Dy O O O Dy O O O Dy Dy Dy O Dy Dy O Dy Dy Dy O O O O", "tags": "111011101000100000101010100111110001000011100110010010100101111001100101112111111212122221212121122212221112112222121112212121122211112222221121111111111111111111111111111111", "positions_angstrom": [[9.911, 0.304, 11.734], [7.977, 1.161, 9.416], [2.053, 5.716, 9.762], [2.651, 1.291, 7.427], [9.775, 10.264, 13.243], [5.58, 8.969, 12.13], [4.922, 10.081, 13.255], [8.625, 1.405, 6.317], [7.717, 7.67, 13.124], [2.862, 2.906, 7.357], [1.826, 6.92, 8.71], [10.411, 3.842, 6.268], [3.538, 6.77, 11.94], [6.499, 3.457, 7.591], [7.624, 4.631, 7.635], [4.256, 3.054, 6.436], [7.015, 5.874, 6.811], [8.949, 10.359, 5.895], [6.035, 6.524, 11.334], [7.37, 8.236, 5.769], [0.411, 7.465, 15.618], [3.783, 0.12, 7.464], [2.857, 4.375, 10.142], [3.461, 9.398, 6.433], [6.794, 7.858, 11.824], [7.291, 8.768, 8.975], [8.755, 1.414, 7.961], [6.642, 3.748, 17.149], [8.187, 4.315, 16.89], [8.158, 3.879, 10.402], [6.153, 0.469, 13.78], [4.759, 5.72, 11.864], [2.096, 7.242, 5.564], [6.136, 8.044, 8.085], [7.091, 1.838, 5.831], [1.87, 3.735, 11.28], [9.135, 4.276, 7.18], [0.604, 6.722, 6.051], [6.324, 7.329, 6.622], [3.176, 3.6, 8.816], [4.025, 9.367, 14.414], [3.692, 0.146, 12.333], [7.312, 2.559, 9.898], [7.843, 4.937, 9.198], [9.776, 2.42, 5.686], [7.583, 8.226, 10.46], [1.544, 8.151, 9.718], [1.421, 3.504, 6.851], [3.222, 7.095, 7.887], [9.79, 3.493, 10.456], [3.409, 7.758, 6.409], [8.639, 8.682, 8.016], [4.403, 4.947, 14.703], [4.869, 7.239, 5.9], [1.728, 8.599, 12.218], [10.0, 7.893, 5.786], [8.78, 8.806, 6.368], [10.311, 9.556, 10.778], [7.026, 10.352, 9.223], [7.827, 4.423, 11.863], [0.348, 3.183, 11.646], [9.082, 3.116, 17.558], [0.503, 1.557, 11.872], [5.224, 0.85, 7.24], [3.758, 9.966, 8.925], [8.404, 4.144, 15.23], [4.299, 4.566, 10.829], [0.204, 5.249, 5.431], [0.657, 6.54, 7.669], [0.589, 8.203, 11.115], [5.748, 2.313, 6.719], [8.725, 0.876, 10.838], [3.763, 2.489, 21.087], [6.012, 6.476, 18.387], [7.898, 2.548, 25.564], [1.041, 9.605, 21.975], [7.367, 9.24, 20.393], [4.881, 4.231, 21.512], [4.061, 7.765, 21.518], [8.527, 7.445, 20.208], [4.421, 3.415, 15.238], [2.648, 6.053, 25.557], [1.658, 5.046, 17.813], [10.34, 2.551, 25.507], [8.364, 1.122, 15.451], [7.9, 6.047, 25.559], [2.641, 9.552, 25.561], [10.293, 7.804, 23.55], [9.044, 7.8, 25.136], [0.304, 8.508, 19.175], [6.457, 9.548, 24.036], [1.053, 2.628, 21.839], [9.045, 0.797, 25.139], [0.962, 4.15, 19.579], [7.571, 4.295, 23.747], [2.999, 1.152, 18.492], [9.604, 8.445, 15.849], [3.792, 0.799, 25.137], [5.044, 0.798, 23.552], [7.573, 0.796, 23.75], [2.232, 2.47, 19.814], [5.044, 7.797, 23.55], [3.792, 7.801, 25.134], [3.794, 4.3, 25.138], [10.335, 0.793, 21.465], [0.976, 0.873, 19.852], [2.986, 5.693, 14.564], [1.208, 6.053, 24.03], [0.211, 7.972, 21.11], [0.461, 6.031, 21.762], [6.458, 6.047, 24.035], [7.572, 7.8, 23.748], [5.044, 4.299, 23.553], [10.295, 0.799, 23.551], [6.351, 9.847, 22.014], [10.34, 6.052, 25.504], [5.011, 4.993, 17.76], [8.445, 5.76, 17.496], [3.724, 5.8, 21.437], [2.322, 7.804, 23.742], [2.323, 0.803, 23.745], [3.812, 9.852, 20.953], [6.457, 2.545, 24.037], [7.024, 6.081, 20.087], [1.205, 9.553, 24.031], [6.258, 2.56, 21.862], [5.093, 0.826, 21.396], [10.336, 9.553, 25.506], [1.208, 2.552, 24.033], [2.646, 2.552, 25.562], [9.106, 2.29, 20.981], [6.365, 5.702, 21.927], [3.315, 3.739, 18.343], [8.522, 4.666, 20.29], [5.082, 9.548, 25.504], [9.045, 4.297, 25.134], [5.088, 2.548, 25.51], [5.09, 6.052, 25.51], [7.893, 9.549, 25.569], [2.322, 4.302, 23.747], [2.276, 7.802, 20.61], [10.224, 4.206, 21.283], [10.294, 4.298, 23.548], [5.794, 10.003, 17.569], [7.588, 9.324, 18.381], [2.336, 9.597, 19.236], [3.288, 6.16, 17.505], [5.809, 7.846, 20.499], [8.765, 5.552, 13.385], [6.27, 8.968, 15.988], [4.052, 9.085, 17.768], [5.268, 5.81, 15.784], [7.54, 2.73, 19.616], [6.29, 0.632, 19.7], [0.05, 4.034, 13.011], [5.313, 1.196, 16.659], [3.556, 9.019, 10.797], [5.828, 4.258, 19.686], [1.499, 1.155, 15.344], [9.118, 9.737, 21.169], [3.119, 2.105, 16.57], [9.147, 7.754, 17.965], [6.504, 2.236, 15.233], [0.553, 6.595, 16.999], [4.029, 7.752, 16.004], [8.044, 9.604, 14.656], [0.083, 6.498, 14.359], [10.155, 2.435, 15.631], [1.882, 10.057, 13.932], [1.619, 5.96, 12.876], [10.435, 6.823, 11.562], [1.763, 8.329, 15.357], [5.174, 4.993, 13.262], [1.343, 3.642, 16.515]]}, "structure_after_r2SCAN": {"cell_angstrom": [10.5, 10.5, 31.0], "elements": "Si Si O O O O Si Si O Si Si Si O O Si O O O O O Si Si Si O Si Si O O Si Si O Si O O O O O Si Si O O O O O O O O O O O Si O Si O O O Si O O O Si O O O O O O O O Si Si O O O O O Hf Hf Hf O O O Hf O O O O O Hf O Hf O Hf O O O O Hf O O Hf O Hf Hf Hf O O Hf Hf O Hf O O O O O Hf O O O O O Hf Hf Hf O Hf O Hf O O O O O O Hf O O O O O Hf O Hf O Dy O O Dy O O O Dy O O O Dy O O O Dy Dy Dy O Dy Dy O Dy Dy Dy O O O O", "tags": "111011101000100000101010100111110001000011100110010010100101111001100101112111111212122221212121122212221112112222121112212121122211112222221121111111111111111111111111111111", "positions_angstrom": [[9.97, 0.404, 11.681], [7.97, 1.166, 9.415], [2.046, 5.735, 9.781], [2.651, 1.291, 7.427], [9.873, 10.314, 13.163], [5.57, 9.095, 12.041], [4.896, 10.274, 13.113], [8.625, 1.405, 6.317], [7.738, 7.918, 13.119], [2.862, 2.906, 7.357], [1.826, 6.92, 8.71], [10.411, 3.842, 6.268], [3.643, 6.865, 11.781], [6.499, 3.457, 7.591], [7.624, 4.631, 7.635], [4.256, 3.054, 6.436], [7.015, 5.874, 6.811], [8.949, 10.359, 5.895], [6.174, 6.584, 11.404], [7.37, 8.236, 5.769], [0.442, 7.687, 15.423], [3.783, 0.12, 7.464], [2.908, 4.413, 10.126], [3.461, 9.398, 6.433], [6.807, 8.01, 11.823], [7.291, 8.768, 8.975], [8.755, 1.414, 7.961], [6.673, 4.029, 16.836], [8.209, 4.641, 16.721], [8.188, 3.892, 10.404], [6.109, 0.712, 13.574], [4.836, 5.783, 11.761], [2.096, 7.242, 5.564], [6.136, 8.044, 8.085], [7.091, 1.838, 5.831], [1.944, 3.801, 11.295], [9.135, 4.276, 7.18], [0.604, 6.722, 6.051], [6.324, 7.329, 6.622], [3.176, 3.6, 8.816], [4.021, 9.579, 14.288], [3.636, 0.254, 12.176], [7.336, 2.576, 9.891], [7.843, 4.937, 9.198], [9.776, 2.42, 5.686], [7.631, 8.28, 10.457], [1.524, 8.176, 9.663], [1.421, 3.504, 6.851], [3.222, 7.095, 7.887], [9.838, 3.562, 10.426], [3.409, 7.758, 6.409], [8.639, 8.682, 8.016], [4.37, 5.176, 14.564], [4.869, 7.239, 5.9], [1.696, 8.546, 12.168], [10.0, 7.893, 5.786], [8.78, 8.806, 6.368], [10.47, 9.739, 10.674], [7.026, 10.352, 9.223], [7.87, 4.422, 11.868], [0.395, 3.286, 11.631], [9.114, 3.43, 17.343], [0.53, 1.667, 11.846], [5.224, 0.85, 7.24], [3.758, 9.966, 8.925], [8.542, 4.614, 15.089], [4.394, 4.666, 10.678], [0.204, 5.249, 5.431], [0.657, 6.54, 7.669], [0.543, 8.295, 11.033], [5.748, 2.313, 6.719], [8.713, 0.893, 10.844], [3.844, 2.823, 20.892], [5.84, 6.787, 18.09], [7.993, 2.885, 25.242], [1.164, 9.954, 21.634], [7.469, 9.553, 20.114], [4.986, 4.564, 21.206], [4.168, 8.055, 21.211], [8.583, 7.754, 19.923], [4.397, 3.728, 15.289], [2.743, 6.389, 25.235], [1.665, 5.288, 17.576], [10.434, 2.888, 25.184], [8.361, 1.477, 15.158], [7.995, 6.383, 25.237], [2.736, 9.888, 25.239], [10.388, 8.14, 23.228], [9.139, 8.136, 24.814], [0.382, 8.818, 18.902], [6.552, 9.884, 23.714], [1.14, 2.931, 21.543], [9.14, 1.134, 24.816], [0.987, 4.455, 19.34], [7.666, 4.631, 23.425], [3.192, 1.454, 18.391], [9.638, 8.678, 15.628], [3.886, 1.136, 24.815], [5.138, 1.135, 23.23], [7.668, 1.132, 23.428], [2.303, 2.804, 19.624], [5.139, 8.134, 23.228], [3.886, 8.137, 24.812], [3.889, 4.637, 24.816], [10.408, 1.106, 21.153], [1.003, 1.237, 19.505], [2.938, 5.843, 14.354], [1.303, 6.389, 23.708], [0.301, 8.285, 20.841], [0.526, 6.352, 21.472], [6.553, 6.383, 23.713], [7.667, 8.136, 23.426], [5.138, 4.635, 23.231], [10.39, 1.136, 23.229], [6.456, 10.205, 21.701], [10.435, 6.388, 25.182], [4.997, 5.205, 17.479], [8.316, 6.027, 17.538], [3.798, 6.097, 21.094], [2.416, 8.14, 23.42], [2.418, 1.139, 23.423], [3.9, 10.143, 20.732], [6.552, 2.882, 23.715], [7.065, 6.402, 19.684], [1.3, 9.889, 23.709], [6.372, 2.878, 21.523], [5.154, 1.151, 21.095], [10.431, 9.889, 25.184], [1.303, 2.888, 23.711], [2.741, 2.888, 25.24], [9.178, 2.603, 20.74], [6.443, 6.055, 21.576], [3.321, 4.012, 18.158], [8.553, 4.975, 20.097], [5.177, 9.884, 25.182], [9.14, 4.633, 24.812], [5.183, 2.884, 25.188], [5.185, 6.388, 25.188], [7.988, 9.885, 25.247], [2.417, 4.638, 23.425], [2.359, 8.1, 20.351], [10.262, 4.529, 21.017], [10.389, 4.634, 23.226], [5.819, 10.356, 17.421], [7.704, 9.673, 18.105], [2.384, 9.938, 19.062], [3.267, 6.376, 17.196], [5.911, 8.187, 20.172], [8.826, 5.826, 13.2], [6.29, 9.255, 15.853], [4.09, 9.419, 17.618], [5.29, 6.126, 15.505], [7.611, 3.042, 19.394], [6.337, 0.943, 19.384], [0.085, 4.142, 12.983], [5.335, 1.461, 16.388], [3.527, 9.04, 10.787], [5.901, 4.552, 19.358], [1.5, 1.38, 15.161], [9.219, 10.025, 20.909], [3.108, 2.307, 16.417], [9.22, 8.056, 17.75], [6.481, 2.533, 14.966], [0.468, 6.772, 16.783], [4.142, 8.048, 15.927], [8.046, 9.872, 14.574], [0.159, 6.738, 14.146], [10.192, 2.781, 15.362], [1.853, 10.229, 13.827], [1.661, 6.124, 12.687], [10.289, 6.949, 11.43], [1.801, 8.552, 15.27], [5.124, 4.956, 13.131], [1.382, 3.852, 16.313]]}, "notes_on_the_results": {"known_limit": "Where our DFT code holds a lanthanide's 4f shell in the core, it uses pslibrary's PAW files with an added f projector. That projector was set by agreement with VASP, so a repeat in VASP isn't wholly independent. "}, "run_times": ["melt and quench of 2 cells with the learned potential PET-MAD, 64 runs (174 atoms): 2,479 to 5,408 s each on 4 vCPUs (AMD EPYC, Intel Xeon).", "r²SCAN relaxation in our DFT code, 127 runs (174 atoms): 151 to 1,354 s each on 16 vCPUs (AMD EPYC, Intel Xeon).", "HSE06 single point in our DFT code, 4 runs (174 atoms): 646 to 1,273 s each on 16 vCPUs (AMD EPYC, Intel Xeon)."]}